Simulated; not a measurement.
{"formula": "MnAu4Ga", "space_group": "P-1", "property": "orbital make-up of the electronic states", "method": {"name": "r²SCAN, with Löwdin's projections of the states", "program": "our DFT code", "known_error": "In our tests on 61 crystals, our DFT code and VASP agreed within 0.05 eV on a centre and 1 point on a share nine times in ten, but another choice of orbitals often changes a share by 10 to 60% of itself, and typically moves a centre by 0.1 eV, or by 0.3 for an early metal's d and 0.7 for a metal's p."}, "notes": ["Our DFT code projects the states on free atoms' orbitals, made orthogonal by Löwdin's method, and our own script averages over energy, so counts and shares are approximate.", "A shell's centre is the mean energy of the middle 80% of its filled states, over all its element's atoms, and its marks are the means around their 10% and 90% points. Its count includes its share of the bonds, so a formally empty shell has one too.", "Energies are from the Fermi level, and states are counted down to −12 eV, or −17 for Ga 4s and Ga 4p. A shell may have gaps between its marks, so its centre is a mean and needn't be a level. Weight in a distant band can pull a mark far out, and the centre too.", "Densities of states are of both spins, and are converged to about 5%, except beside narrow peaks and in dips. Those at the Fermi level are averaged over about 0.1 eV, so beside a steep edge they take in its tail.", "These states are calculated without spin–orbit coupling, which would split Au 5d.", "The remaining notes are on the crystal's structure and ground state.", "r²SCAN can give a metal moments that are too large, or that the real one lacks, and can choose the wrong order."], "caution": "Some of these results are doubtful; see the notes after them.", "values": {"filled_shells": {"Mn 3d": {"electrons_per_atom": 5.5, "centre_eV": -3.57, "lower_mark_eV": -5.8, "upper_mark_eV": -2.0}, "Au 5d": {"electrons_per_atom": 9.7, "centre_eV": -4.91, "lower_mark_eV": -6.6, "upper_mark_eV": -3.0}, "Ga 4s": {"electrons_per_atom": 1.4, "centre_eV": -6.71, "lower_mark_eV": -9.8, "upper_mark_eV": -1.1}, "Ga 4p": {"electrons_per_atom": 2.5, "centre_eV": -4.35, "lower_mark_eV": -7.7, "upper_mark_eV": -0.7}}, "states_at_the_fermi_level_per_eV_per_atom": 0.3, "mean_states_per_eV_per_atom_in_ranges_from_the_fermi_level": {"−1.5 to 0 eV": 0.31, "−0.3 to 0 eV": 0.29, "0 to 0.3 eV": 0.31, "0 to 1.5 eV": 0.38}, "shares_at_the_fermi_level_percent": {"Ga 4p": 19, "Au 5d": 17, "Mn 3d": 16, "Ga 4s": 8, "the rest": 40}, "states_at_the_fermi_level_per_eV_per_atom_of_its_element": {"Mn 3d": 0.29, "Au 5d": 0.078, "Ga 4s": 0.14, "Ga 4p": 0.34}}, "structure": {"cell": {"a": 5.678, "b": 5.634, "c": 7.068, "alpha": 88.62, "beta": 108.09, "gamma": 107.79}, "sites": [["Mn", "2i", 0.0588, 0.323, 0.3051], ["Au", "2i", 0.0386, 0.8251, 0.3477], ["Au", "2i", 0.2627, 0.518, 0.0122], ["Au", "2i", 0.2629, 0.017, 0.0289], ["Au", "2i", 0.4052, 0.6376, 0.6273], ["Ga", "2i", 0.4264, 0.1415, 0.67]], "relaxed_in": "r²SCAN", "starting_structure": "a calculated one from the Alexandria database"}, "ground_state": {"method": "r²SCAN", "program": "our DFT code", "energy_above_hull_meV_per_atom": 53, "magnetic_order": "antiferromagnetic"}, "notes_on_the_results": {"notes": ["Within 1.5 eV of the Fermi level the density of states, per eV and atom and averaged over about 0.1 eV, is highest (0.66) at +1.45 eV. Within 1.5 eV of the Fermi level it is lowest (0.26) at +0.60 eV.", "The rest of the states lies in shells that aren't named, such as most elements' outer s, or in no orbital, as between the atoms. At the Fermi level it is so large that the named shells are a poor description. Most metals' empty p shells aren't projected on, so their neighbours' counts and shares take in part of that weight."]}, "run_times": {"this_property": ["Our DFT code, r²SCAN single point with density of states (24 atoms, 180 k-points, 800-point k-mesh for the density of states, spin-polarised): 5.8 min on 16 vCPUs (AMD EPYC)."]}}